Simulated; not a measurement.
{"formula": "Zr2Pt2SnGe", "space_group": "Pm", "property": "Bader charges", "method": {"name": "r²SCAN, with Bader's analysis of the density", "program": "our DFT code", "known_error": "In our tests on over 100 crystals, our DFT code's and VASP's mean charges of an element differed by 0.01 e in the median, and by about 0.3 e at most, in perchlorates, where our DFT code's match a calculation with all the electrons."}, "notes": ["Sites are numbered by element in the order of the structure's list, and are given only where an element's atoms differ by 0.05 e or more.", "A Bader charge is not an oxidation state: in a salt it's usually smaller, and in an alloy it also counts how the atoms share the space.", "Our own script averages the atoms' charges, and gives any maximum of the density on a bond between two like atoms of a non-metal or metalloid to those atoms.", "The values leave out spin–orbit coupling.", "The remaining notes are on the crystal's structure and ground state.", "In an intermetallic compound, boride, carbide or silicide of a transition metal, the gap in r²SCAN can be too wide as well as too narrow.", "With spin–orbit coupling a gap in r²SCAN is usually too narrow, so it needn't be nearer the real one than the gap without."], "caution": "The crystal's structure or ground state is in some doubt; see the notes after the results.", "structure": {"cell": {"a": 10.871, "b": 4.439, "c": 10.874, "beta": 109.5}, "sites": [["Zr", "1a", 0, 0, 0], ["Zr", "1a", 0.2441, 0, 0.7518], ["Zr", "1a", 0.4936, 0, 0.4896], ["Zr", "1a", 0.7492, 0, 0.2475], ["Zr", "1b", 0.1213, 0.5, 0.3671], ["Zr", "1b", 0.3699, 0.5, 0.1227], ["Zr", "1b", 0.6267, 0.5, 0.8768], ["Zr", "1b", 0.8688, 0.5, 0.6216], ["Pt", "1a", 0.244, 0, 0.9993], ["Pt", "1a", 0.497, 0, 0.7473], ["Pt", "1a", 0.741, 0, 0.4919], ["Pt", "1a", 0.9981, 0, 0.2439], ["Pt", "1b", 0.1202, 0.5, 0.627], ["Pt", "1b", 0.3697, 0.5, 0.3662], ["Pt", "1b", 0.627, 0.5, 0.1278], ["Pt", "1b", 0.8777, 0.5, 0.8773], ["Sn", "1a", 0.4976, 0, 0.9989], ["Sn", "1a", 0.747, 0, 0.7472], ["Sn", "1a", 0.9967, 0, 0.4972], ["Sn", "1b", 0.371, 0.5, 0.6219], ["Ge", "1a", 0.246, 0, 0.2456], ["Ge", "1b", 0.121, 0.5, 0.8736], ["Ge", "1b", 0.6211, 0.5, 0.3703], ["Ge", "1b", 0.8735, 0.5, 0.1226]], "relaxed_in": "r²SCAN", "starting_structure": "a calculated one from the Open Quantum Materials Database"}, "values": {"mean_charges_e": {"Zr": 1.78, "Pt": -1.78, "Sn": 0.14, "Ge": -0.14}, "charges_of_unlike_sites_e": {"Pt1": -1.72, "Pt2": -1.91, "Pt3": -1.78, "Pt4": -1.72, "Pt5": -1.84, "Pt6": -1.72, "Pt7": -1.78, "Pt8": -1.78}, "mean_basin_volumes_Å3": {"Zr": 14.4, "Pt": 26.0, "Sn": 22.7, "Ge": 20.2}}, "ground_state": {"method": "r²SCAN", "program": "our DFT code", "energy_above_hull_meV_per_atom": 14, "magnetic_order": "none"}, "notes_on_the_results": {"notes": ["The remaining notes are on the crystal's structure and ground state.", "The ground state's band edges weren't searched for again with spin–orbit coupling, so its gap with that may be too wide."]}, "run_times": {"this_property": ["Our DFT code, r²SCAN single point with Bader charges (24 atoms, 84 k-points): 54 s on 16 vCPUs (AMD EPYC)."]}}